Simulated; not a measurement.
{"formula": "NiPt3", "space_group": "P4/mmm", "property": "dilute substitutional solute", "of": {"solute": "Y"}, "method": {"name": "r²SCAN supercell, relaxed in a fixed cell and corrected for its strain", "program": "dft", "known_error": "In pure non-magnetic metals, plain r²SCAN missed 22 measured heats of solution by 0.13 eV on average and up to 0.5, 32 changes of volume by 0.6 Å³ and up to 3.8, with transition metals' the worst, and 18 bindings with a vacancy by 0.07 eV and up to 0.2, and all three heats at saturation were 0.3 to 0.7 eV too high; no compound was checked; no magnet was checked in this functional."}, "notes": ["One atom of Y took the place of one of Pt or Ni in a ferromagnetic supercell of 48 atoms that repeats every 9.3 Å, and the atoms were relaxed in the fixed cell. Each of three unlike sites was calculated.", "An element's sites are numbered in the order in which the structure lists them.", "The values leave out spin–orbit coupling.", "The remaining notes are on the crystal's structure and ground state.", "r²SCAN can give a metal moments that are too large, or that the real one lacks, and can choose the wrong order."], "values": {"replaces": "Pt", "site": ["Pt", "1b", 0, 0, 0.5], "heat_of_solution_from_its_element_eV": -2.98, "chemical_potential_of_the_replaced_atom_for_that_heat_from_its_element_eV": -0.03, "heat_of_solution_at_saturation_eV": 1.31, "change_of_volume_Å3_per_solute_atom": 8.1}, "structure": {"cell": {"a": 2.744, "c": 7.564}, "sites": [["Ni", "1a", 0, 0, 0], ["Pt", "1b", 0, 0, 0.5], ["Pt", "2h", 0.5, 0.5, 0.2284]], "relaxed_in": "r²SCAN", "starting_structure": "a calculated one from the Alexandria database"}, "ground_state": {"method": "r²SCAN", "program": "dft", "energy_above_hull_meV_per_atom": 3, "magnetic_order": "ferromagnetic"}, "notes_on_the_results": {"notes": ["Its heat of solution on Pt1 is −2.98 eV, counted from hcp Y (space group P6_3/mmc, ferromagnetic in r²SCAN, unlike the real metal; the moments lower that metal by about 40 meV per Y atom), so dissolving it gives off heat. That is for the growth of the host that favours the solute most, with a chemical potential, counted from the element at 0 K, of −0.03 eV for Pt, in equilibrium with solid NiPt₂ from Alexandria and solid Ni₂Pt₇ from Alexandria. The heat would be −2.21 eV on Pt2 and −1.83 eV on Ni, in the growth that favours each. At saturation the heat on Pt1 is 1.31 eV, with chemical potentials, counted from the elements at 0 K, of −4.29 eV for Y and −0.03 eV for Pt, in equilibrium with solid NiPt₂ from Alexandria, solid Ni₂Pt₇ from Alexandria and solid YPt₅ (structure by analogy). That heat depends on how stable solid NiPt₂, solid Ni₂Pt₇ and solid YPt₅ really are, for which only a predicted structure was used. The higher the heat at saturation, the less dissolves.", "With the Y on Pt1, relaxing moves the nearest atoms: 12 Pt by 0.04 Å outwards on average. The Y stays on the site, and as nearest neighbours has 12 Pt at 2.78 to 2.86 Å. By the cell's stress and the host's bulk modulus, each atom of Y would swell the crystal by 8.1 Å³, or 57% of a mean atom's volume. For the fixed cell's strain, 0.05 eV has been taken off its energy there. The Y has next to no moment. It changes the crystal's net moment by −1.43 μB.", "On Pt2 the Y would change the volume by +8.6 Å³, and has 4 Ni at 2.73 Å and 8 Pt at 2.76 to 2.82 Å. On Ni it would change the volume by +13.4 Å³, and has 8 Pt at 2.71 Å and 4 Ni at 2.80 Å.", "No site between the atoms was calculated. Each cell was relaxed again after the Y had been pushed 0.3 Å off its place, so that no symmetry could hold it. That gained no more than 0.02 eV. A lower form may still have been missed. Zero-point motion and the entropy of vibrations are left out."]}, "run_times": {"this_property": ["Choice of a supercell: 3 s on 16 vCPUs (AMD EPYC).", "r²SCAN single point (4 atoms, 2,592 k-points, spin-polarised): 53 s on 4 vCPUs (AMD EPYC).", "r²SCAN single point, 2 runs (4 atoms, 2,592 k-points, spin-polarised): 48 to 60 s each on 4 vCPUs (AMD EPYC).", "r²SCAN single point, 3 runs (48 atoms, 6×6×6 k-mesh, spin-polarised): 4.1 to 7.9 min each on 16 vCPUs (AMD EPYC), summing to 18 min.", "r²SCAN relaxation in a fixed cell, 9 runs (48 atoms, 24 k-points, spin-polarised): from 56 s (4 steps) to 4.8 min (5 steps) on 16 vCPUs (AMD EPYC), summing to 19 min.", "Together these used 10 vCPU-hours.", "Its runs, timed or not, include those on the perfect crystal, but not any shared ones behind its elements' energies and its competing phases."]}}